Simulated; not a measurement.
{"formula": "Fe2IrPt", "space_group": "P4/mmm", "property": "electric field gradients and quadrupole couplings", "method": {"name": "r²SCAN", "program": "dft", "known_error": "These runs use the DFT code's usual PAW data, as the ground state did."}, "notes": ["The gradients are for atoms at rest. Vzz is the tensor's principal value of largest size. A coupling is the size of eQVzz/h, for the isotope's tabulated quadrupole moment Q (Stone, IAEA, INDC(NDS)-0833, 2021).", "Spin–orbit coupling is left out, which can move the gradients at and beside Ir and Pt. In our tests it moved some heavy elements' by next to nothing, and Bi's in Bi₂Se₃ by over half.", "We haven't compared a gradient at Pt with measurement, so the known error doesn't cover it.", "The gradients are those of the magnetic state, whose order, uneven filling of the orbitals or slight distortion can give a site a gradient or an asymmetry that the structure's symmetry forbids. Where it makes a site's atoms differ, the largest is given. An NQR line leaves out the hyperfine field of that order, which would split it.", "The remaining notes are on the crystal's structure and ground state.", "r²SCAN can give a metal moments that are too large, or that the real one lacks, and can choose the wrong order."], "caution": "Some of these results are doubtful; see the notes after them.", "values": {"sites": {"Fe": {"Vzz_1e21_V_per_m2": 0.03}, "Ir": {"Vzz_1e21_V_per_m2": 5.88, "asymmetry": 0.0, "Vzz_axis": "along c", "isotope": "191Ir", "quadrupole_coupling_size_MHz": 116, "highest_NQR_line_MHz": 58.0}, "Pt": {"Vzz_1e21_V_per_m2": 7.29, "asymmetry": 0.0}}}, "structure": {"cell": {"a": 2.782, "c": 7.035}, "sites": [["Fe", "2g", 0, 0, 0.2416], ["Ir", "1c", 0.5, 0.5, 0], ["Pt", "1d", 0.5, 0.5, 0.5]], "relaxed_in": "r²SCAN", "starting_structure": "a calculated one from the Alexandria database"}, "ground_state": {"method": "r²SCAN", "program": "dft", "energy_above_hull_meV_per_atom": 0, "magnetic_order": "antiferromagnetic"}, "notes_on_the_results": {"notes": ["By Löwdin's projections in the DFT code, Ir's d orbitals hold 8.10 electrons, and dxy + dx²−y² − (dxz + dyz)/2 − dz² is −0.13, with z along the axis of Vzz. These counts move charge from anions to cations, so they compare only between sites with like neighbours, and to about 0.03 electron. A positive imbalance makes Vzz more positive, but uneven p orbitals, which aren't counted, often outweigh it.", "The gradient at Pt is what is left of large parts that cancel.", "The gradient at Ir is less sure than the known error says.", "At Fe and Pt, a coarser mesh of k-points may change the gradient by up to a quarter, or by 0.04 × 10²¹ V/m² where it is small.", "At Fe the asymmetry comes out as 0.00. Only Vzz is given as a value, and it shows only that the gradient is near zero, since in a metal so small a one may be mostly the k-mesh's noise."]}, "run_times": {"this_property": ["r²SCAN single point with electric field gradients (8 atoms, 3,600 k-points, spin-polarised): 82 s on 16 vCPUs (Intel Xeon).", "r²SCAN single point with electric field gradients on a coarser k-mesh as a check (8 atoms, 1,690 k-points, spin-polarised): 64 s on 4 vCPUs (Intel Xeon).", "r²SCAN single point (8 atoms, 810 k-points, spin-polarised): 57 s on 4 vCPUs (Intel Xeon).", "Together these used 30 vCPU-minutes."]}}